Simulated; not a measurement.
{"formula": "ZrTi2Ni4P4", "space_group": "Pm", "property": "orbital make-up of the electronic states", "method": {"name": "r²SCAN, with Löwdin's projections of the states", "program": "our DFT code", "known_error": "In our tests on 61 crystals, our DFT code and VASP agreed within 0.05 eV on a centre and 1 point on a share nine times in ten, but another choice of orbitals often changes a share by 10 to 60% of itself, and typically moves a centre by 0.1 eV, or by 0.3 for an early metal's d and 0.7 for a metal's p."}, "notes": ["Our DFT code projects the states on free atoms' orbitals, made orthogonal by Löwdin's method, and our own script averages over energy, so counts and shares are approximate.", "A shell's centre is the mean energy of the middle 80% of its filled states, over all its element's atoms, and its marks are the means around their 10% and 90% points. Its count includes its share of the bonds, so a formally empty shell has one too.", "Energies are from the Fermi level, and states are counted down to −12 eV, or −17 for Zr 4d, Ti 3d and P 3p. A shell may have gaps between its marks, so its centre is a mean and needn't be a level. Weight in a distant band can pull a mark far out, and the centre too.", "Densities of states are of both spins, and are converged to about 5%, except beside narrow peaks and in dips. Those at the Fermi level are averaged over about 0.1 eV, so beside a steep edge they take in its tail.", "The rest of the states lies in shells that aren't named, such as most elements' outer s, or in no orbital, as between the atoms. Most metals' empty p shells aren't projected on, so their neighbours' counts and shares take in part of that weight."], "values": {"filled_shells": {"Zr 4d": {"electrons_per_atom": 3.2, "centre_eV": -3.45, "lower_mark_eV": null, "upper_mark_eV": -0.9}, "Ti 3d": {"electrons_per_atom": 3.0, "centre_eV": -2.57, "lower_mark_eV": -6.9, "upper_mark_eV": -0.6}, "Ni 3d": {"electrons_per_atom": 8.9, "centre_eV": -2.65, "lower_mark_eV": -4.8, "upper_mark_eV": -1.2}, "P 3p": {"electrons_per_atom": 3.9, "centre_eV": -4.74, "lower_mark_eV": -6.8, "upper_mark_eV": -1.6}}, "states_at_the_fermi_level_per_eV_per_atom": 0.21, "mean_states_per_eV_per_atom_in_ranges_from_the_fermi_level": {"−1.5 to 0 eV": 0.61, "−0.3 to 0 eV": 0.16, "0 to 0.3 eV": 0.58, "0 to 1.5 eV": 0.6}, "shares_at_the_fermi_level_percent": {"Ti 3d": 38, "Ni 3d": 33, "Zr 4d": 12, "P 3p": 12, "the rest": 5}, "states_at_the_fermi_level_per_eV_per_atom_of_its_element": {"Zr 4d": 0.27, "Ti 3d": 0.43, "Ni 3d": 0.19, "P 3p": 0.066}}, "structure": {"cell": {"a": 6.044, "b": 3.607, "c": 6.886, "beta": 90.68}, "sites": [["Zr", "1a", 0, 0, 0], ["Ti", "1b", 0.0521, 0.5, 0.6309], ["Ti", "1b", 0.5444, 0.5, 0.4885], ["Ni", "1a", 0.384, 0, 0.7559], ["Ni", "1a", 0.8812, 0, 0.3767], ["Ni", "1b", 0.1592, 0.5, 0.2602], ["Ni", "1b", 0.6645, 0.5, 0.8737], ["P", "1a", 0.2618, 0, 0.4335], ["P", "1a", 0.7549, 0, 0.6826], ["P", "1b", 0.3017, 0.5, 0.939], ["P", "1b", 0.7631, 0.5, 0.1981]], "relaxed_in": "r²SCAN", "starting_structure": "a calculated one from the Open Quantum Materials Database"}, "ground_state": {"method": "r²SCAN", "program": "our DFT code", "energy_above_hull_meV_per_atom": 49, "magnetic_order": "none"}, "notes_on_the_results": {"notes": ["Part of Zr 4d lies far down, among the s bands, which pull its lower mark down to −8.6 eV, so that isn't given as a value.", "Within 1.5 eV of the Fermi level the density of states, per eV and atom and averaged over about 0.1 eV, is highest (0.90) at −1.45 eV. Within 1.5 eV of the Fermi level it is lowest (0.15) at −0.10 eV."]}, "run_times": {"this_property": ["Our DFT code, r²SCAN single point with density of states (11 atoms, 300 k-points, 1,980-point k-mesh for the density of states): 1.9 min on 16 vCPUs (AMD EPYC)."]}}